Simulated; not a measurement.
{"formula": "Pb2MgBr6", "space_group": "C2/m", "property": "band gap", "method": {"name": "HSE06, without phonons or spin–orbit coupling, but for the values that name the coupling", "program": "dft", "known_error": "In our tests on 56 compounds of Tl, Pb or Bi, HSE06 without spin–orbit coupling missed the measured gap by 0.5 eV on average, and was usually too wide."}, "notes": ["The change that spin–orbit coupling makes to the gap is from HSE06 made self-consistent with it.", "If this is a halide perovskite, its gap with the coupling is far too narrow: in our tests by 0.5 eV with germanium, and in static cubic cells by 1.1 to 2.1 with tin and 1.5 with lead.", "Coordinates of k are in the reciprocal axes of the conventional cell."], "caution": "The crystal's structure or ground state is in some doubt; see the notes after the results.", "structure": {"cell": {"a": 15.21, "b": 4.074, "c": 8.636, "beta": 88.85}, "sites": [["Pb", "4i", 0.3791, 0, 0.6077], ["Mg", "2a", 0, 0, 0], ["Br", "4i", -0.0352, 0, 0.3041], ["Br", "4i", 0.2506, 0, 0.3148], ["Br", "4i", 0.385, 0, 0.9538]], "relaxed_in": "r²SCAN+rVV10", "starting_structure": "a calculated one from the Alexandria database"}, "values": {"band_gap_eV": 3.79, "gap_type": "indirect", "valence_top_at": "zone-boundary point k = (1, 0, 0)", "conduction_bottom_at": "zone-boundary point k = (1, 0, 0.5)", "least_direct_gap_eV": 3.95, "least_direct_gap_at": "zone-boundary point k = (1, 0, 0.5)", "band_gap_with_spin_orbit_eV": 3.28, "least_direct_gap_with_spin_orbit_eV": 3.38}, "ground_state": {"method": "r²SCAN+rVV10", "program": "dft", "energy_above_hull_meV_per_atom": 27, "band_gap_eV": 3.34, "band_gap_with_spin_orbit_eV": 2.81, "magnetic_order": "none"}, "notes_on_the_results": {"notes": ["The remaining notes are on the crystal's structure and ground state.", "The crystal's relaxation moved far from the starting structure."]}, "run_times": {"this_property": ["HSE06 single point with band energies, 2 runs (9 atoms): 12 s (16 k-points, bands at 1 k-point) and 13 s (30 k-points, bands at 6 k-points) on 16 vCPUs (Intel Xeon).", "HSE06+SOC single point with band energies (9 atoms, 16 k-points, bands at 1 k-point): 48 s on 16 vCPUs (Intel Xeon).", "Together these used 19 vCPU-minutes."]}}